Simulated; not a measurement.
{"formula": "Sr2Au3AlSn4", "space_group": "P-4m2", "property": "Bader charges", "method": {"name": "r²SCAN, with Bader's analysis of the density", "program": "our DFT code", "known_error": "In our tests on over 100 crystals, our DFT code's and VASP's mean charges of an element differed by 0.01 e in the median, and by about 0.3 e at most, in perchlorates, where our DFT code's match a calculation with all the electrons."}, "notes": ["Sites are numbered by element in the order of the structure's list, and are given only where an element's atoms differ by 0.05 e or more.", "A Bader charge is not an oxidation state: in a salt it's usually smaller, and in an alloy it also counts how the atoms share the space.", "Our own script averages the atoms' charges, and gives any maximum of the density on a bond between two like atoms of a non-metal or metalloid to those atoms.", "Electrons between the atoms, as in an electride, count as an atom's unless the density has a maximum there.", "The values leave out spin–orbit coupling.", "The remaining notes are on the crystal's structure and ground state.", "r²SCAN puts grey tin, the reference for Sn, about 0.1 eV per atom too far below white tin, the metal (against the real difference in Mehl et al., arXiv:2010.07168). So a metal's formation energy can be about 0.1 eV too high for each Sn atom, as our fit to measured intermetallics also finds, with a wide scatter. That changes its energy above the hull only where elemental Sn is a competing phase."], "values": {"mean_charges_e": {"Sr": 1.44, "Au": -1.11, "Al": 1.06, "Sn": -0.15}, "charges_of_unlike_sites_e": {"Au1": -1.01, "Au2": -1.16, "Sn1": 0.24, "Sn2": 0.23, "Sn3": -0.54}, "mean_basin_volumes_Å3": {"Sr": 20.1, "Au": 28.8, "Al": 14.7, "Sn": 26.9}}, "structure": {"cell": {"a": 4.549, "c": 12.016}, "sites": [["Sr", "2g", 0, 0.5, 0.2499], ["Au", "1a", 0, 0, 0], ["Au", "2g", 0, 0.5, 0.6422], ["Al", "1b", 0.5, 0.5, 0], ["Sn", "1c", 0.5, 0.5, 0.5], ["Sn", "1d", 0, 0, 0.5], ["Sn", "2g", 0, 0.5, 0.8652]], "relaxed_in": "r²SCAN", "starting_structure": "a calculated one from the Alexandria database"}, "ground_state": {"method": "r²SCAN", "program": "our DFT code", "energy_above_hull_meV_per_atom": 41, "magnetic_order": "none"}, "run_times": {"this_property": ["Our DFT code, r²SCAN single point with Bader charges (10 atoms, 384 k-points): 43 s on 4 vCPUs (AMD EPYC)."]}}